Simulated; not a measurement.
{"material": "amorphous Si₀.₆Ho₀.₄O₁.₈ on 4H-SiC", "family": "amorphous insulators on GaN and silicon carbide", "design": {"channel": "4H-SiC", "host": "Si", "guest": "Ho", "share": 0.4, "nitrogen": 0}, "what": "one periodic stack of amorphous Si₀.₆Ho₀.₄O₁.₈ and 4H-SiC(0001), with two interfaces", "formula": "Ho14C120H24O75Si141", "method": "Quenched from the melt with the learned potential PET-MAD, and partly relaxed in r²SCAN (our DFT code) with the channel's inner planes held. The barriers use this stack's line-up, HSE06 edges for the channel, and dielectric-dependent PBE0 edges for the vibrating glass. The channel is two mirrored halves, whose backs are capped with hydrogen and face each other across a gap.", "check_against_measurements": {"summary": "Barriers for holes were compared with 18 photoemission values from three groups, mostly of simple oxides on GaN. A change of insulator within one group's values was 0.63 eV off, against 1.03 eV for predicting no change, but among the metal oxides alone it was hardly better than predicting no change. Barriers for electrons failed the same check (1.6 eV off, no better than no change), and oxynitrides, the interface's own dipole and the other properties are unchecked.", "properties": {"barrier for holes": {"bar": "missed, with an error in a change of 0.63 eV, where 0.5 was allowed and predicting no change gives 1.03", "least_change_taken_as_resolved": "0.65 eV"}}, "failed": {"barrier for electrons": "an error in a change of 1.63 eV, against a bar of 0.50 and 1.60 for predicting no change"}}, "known_limit": "Against 12 measured cases on GaN and SiC, ten of this method's conduction edges were within about 0.8 eV, as often high as low. MgO's was about 3 eV too low, and that of an oxide of Al and Ti 1.5 eV too high. So a change in the barrier for electrons between insulators was no better than predicting none. Where our DFT code holds a lanthanide's 4f shell in the core, it uses pslibrary's PAW files with an added f projector. That projector was set by agreement with VASP, so a repeat in VASP isn't wholly independent.", "caveats": ["The learned potential treated Ho as Y. DFT has Ho with its 4f shell in the core, so the edges leave out any 4f levels.", "By our own rule, a cell is partly crystallised if its cations' strongest Bragg peak is over half a perfect crystal's. Glassy ones have 0.15 to 0.4 of it, and some lie between.", "The hybrid's gaps of these glasses can miss those of real films by about 2 eV either way. Silica's is 9.9 eV against a measured 8.9 (Afanas'ev and Stesmans, 2000), and MgO's barriers on GaN are 2.3 eV for holes and 0.1 for electrons, against a measured 1.2 and 2.8 (Supardan and colleagues, 2019)."], "against_photoemission": "This very pair wasn't compared. In the check's SiO₂ on 4H-SiC, the insulator's conduction edge over the channel's valence edge is 0.13 eV above one group's measured value, and the barrier for holes is 0.88 eV above one group's measured value. This design may miss by another amount.", "quench_ps": 13.8, "partly_crystallised": false, "strongest_bragg_peak_of_the_cations": 0.2, "barriers_ev": {"electrons": 2.062, "holes": 2.515}, "r2scan_gap_at_one_k_point_ev": 3.103, "largest_force_left_ev_angstrom": 0.032, "structure_from_learned_potential": {"lattice_angstrom": [[9.228, 5.328, 0.0], [-9.228, 5.328, 0.0], [0.0, 0.0, 43.928]], "sites_fractional": [["Si", 0.0051, 0.5054, 0.623], ["Si", 0.1651, 0.8324, 0.6267], ["Si", 0.9992, 0.9986, 0.6262], ["Si", 0.1561, 0.33, 0.6244], ["Si", 0.3368, 0.6686, 0.6224], ["Si", 0.3398, 0.1705, 0.6256], ["Si", 0.4893, 0.4926, 0.6222], ["Si", 0.6632, 0.8368, 0.6226], ["Si", 0.4978, 0.9986, 0.6218], ["Si", 0.6713, 0.3302, 0.6235], ["Si", 0.8214, 0.6636, 0.6258], ["Si", 0.8241, 0.1615, 0.6236], ["C", 0.1697, 0.6705, 0.6096], ["C", 0.3289, 0.0006, 0.6105], ["C", 0.1688, 0.1685, 0.6118], ["C", 0.3246, 0.4954, 0.609], ["C", 0.4987, 0.8336, 0.6074], ["C", 0.5036, 0.3328, 0.6096], ["C", 0.6584, 0.6644, 0.6101], ["C", 0.8338, 0.0001, 0.6099], ["C", 0.664, 0.1648, 0.6077], ["C", 0.8345, 0.5029, 0.6109], ["C", 0.9949, 0.829, 0.6118], ["C", 0.9933, 0.3317, 0.6097], ["Si", 0.1674, 0.668, 0.5666], ["Si", 0.3318, 0.0002, 0.567], ["Si", 0.1674, 0.167, 0.5675], ["Si", 0.3312, 0.4988, 0.5662], ["Si", 0.4998, 0.8334, 0.5655], ["Si", 0.5005, 0.3324, 0.5665], ["Si", 0.6656, 0.6664, 0.5667], ["Si", 0.8336, 0.0001, 0.5668], ["Si", 0.6664, 0.1664, 0.5657], ["Si", 0.8338, 0.501, 0.567], ["Si", 0.999, 0.8323, 0.5678], ["Si", 0.9988, 0.3329, 0.5665], ["C", 0.1667, 0.5, 0.5523], ["C", 0.3333, 0.8333, 0.5523], ["C", 0.1667, 1.0, 0.5523], ["C", 0.3333, 0.3333, 0.5523], ["C", 0.5, 0.6667, 0.5523], ["C", 0.5, 0.1667, 0.5523], ["C", 0.6667, 0.5, 0.5523], ["C", 0.8333, 0.8333, 0.5523], ["C", 0.6667, 1.0, 0.5523], ["C", 0.8333, 0.3333, 0.5523], ["C", 0.0, 0.6667, 0.5523], ["C", 0.0, 0.1667, 0.5523], ["Si", 0.1667, 0.5, 0.5092], ["Si", 0.3333, 0.8333, 0.5092], ["Si", 0.1667, 1.0, 0.5092], ["Si", 0.3333, 0.3333, 0.5092], ["Si", 0.5, 0.6667, 0.5092], ["Si", 0.5, 0.1667, 0.5092], ["Si", 0.6667, 0.5, 0.5092], ["Si", 0.8333, 0.8333, 0.5092], ["Si", 0.6667, 1.0, 0.5092], ["Si", 0.8333, 0.3333, 0.5092], ["Si", 0.0, 0.6667, 0.5092], ["Si", 0.0, 0.1667, 0.5092], ["C", 0.1667, 0.6667, 0.4949], ["C", 0.3333, 0.0, 0.4949], ["C", 0.1667, 0.1667, 0.4949], ["C", 0.3333, 0.5, 0.4949], ["C", 0.5, 0.8333, 0.4949], ["C", 0.5, 0.3333, 0.4949], ["C", 0.6667, 0.6667, 0.4949], ["C", 0.8333, 0.0, 0.4949], ["C", 0.6667, 0.1667, 0.4949], ["C", 0.8333, 0.5, 0.4949], ["C", 0.0, 0.8333, 0.4949], ["C", 0.0, 0.3333, 0.4949], ["Si", 0.1667, 0.6667, 0.4519], ["Si", 0.3333, 0.0, 0.4519], ["Si", 0.1667, 0.1667, 0.4519], ["Si", 0.3333, 0.5, 0.4519], ["Si", 0.5, 0.8333, 0.4519], ["Si", 0.5, 0.3333, 0.4519], ["Si", 0.6667, 0.6667, 0.4519], ["Si", 0.8333, 0.0, 0.4519], ["Si", 0.6667, 0.1667, 0.4519], ["Si", 0.8333, 0.5, 0.4519], ["Si", 0.0, 0.8333, 0.4519], ["Si", 0.0, 0.3333, 0.4519], ["C", 1.0, 0.5, 0.4377], ["C", 0.1667, 0.8333, 0.4377], ["C", 0.0, 0.0, 0.4377], ["C", 0.1667, 0.3333, 0.4377], ["C", 0.3333, 0.6667, 0.4377], ["C", 0.3333, 0.1667, 0.4377], ["C", 0.5, 0.5, 0.4377], ["C", 0.6667, 0.8333, 0.4377], ["C", 0.5, 1.0, 0.4377], ["C", 0.6667, 0.3333, 0.4377], ["C", 0.8333, 0.6667, 0.4377], ["C", 0.8333, 0.1667, 0.4377], ["Si", 1.0, 0.5, 0.3946], ["Si", 0.1667, 0.8333, 0.3946], ["Si", 0.0, 0.0, 0.3946], ["Si", 0.1667, 0.3333, 0.3946], ["Si", 0.3333, 0.6667, 0.3946], ["Si", 0.3333, 0.1667, 0.3946], ["Si", 0.5, 0.5, 0.3946], ["Si", 0.6667, 0.8333, 0.3946], ["Si", 0.5, 1.0, 0.3946], ["Si", 0.6667, 0.3333, 0.3946], ["Si", 0.8333, 0.6667, 0.3946], ["Si", 0.8333, 0.1667, 0.3946], ["C", 0.1667, 0.6667, 0.3802], ["C", 0.3333, 0.0, 0.3802], ["C", 0.1667, 0.1667, 0.3802], ["C", 0.3333, 0.5, 0.3802], ["C", 0.5, 0.8333, 0.3802], ["C", 0.5, 0.3333, 0.3802], ["C", 0.6667, 0.6667, 0.3802], ["C", 0.8333, 0.0, 0.3802], ["C", 0.6667, 0.1667, 0.3802], ["C", 0.8333, 0.5, 0.3802], ["C", 0.0, 0.8333, 0.3802], ["C", 0.0, 0.3333, 0.3802], ["H", 0.1667, 0.6667, 0.3559], ["H", 0.3333, 0.0, 0.3559], ["H", 0.1667, 0.1667, 0.3559], ["H", 0.3333, 0.5, 0.3559], ["H", 0.5, 0.8333, 0.3559], ["H", 0.5, 0.3333, 0.3559], ["H", 0.6667, 0.6667, 0.3559], ["H", 0.8333, 0.0, 0.3559], ["H", 0.6667, 0.1667, 0.3559], ["H", 0.8333, 0.5, 0.3559], ["H", 0.0, 0.8333, 0.3559], ["H", 0.0, 0.3333, 0.3559], ["Si", 0.0097, 0.5117, 0.9995], ["Si", 0.1656, 0.8392, 0.0019], ["Si", 0.9989, 0.9998, 0.0012], ["Si", 0.1658, 0.3372, 0.9982], ["Si", 0.3394, 0.6772, 0.0012], ["Si", 0.335, 0.1642, 0.9977], ["Si", 0.5, 0.503, 0.9974], ["Si", 0.6721, 0.8353, 0.0018], ["Si", 0.5075, 0.0061, 0.0029], ["Si", 0.6735, 0.3392, 0.9958], ["Si", 0.8342, 0.6699, 0.0008], ["Si", 0.8388, 0.1705, 0.9999], ["C", 0.1725, 0.6751, 0.015], ["C", 0.3366, 0.0031, 0.0149], ["C", 0.169, 0.1697, 0.0121], ["C", 0.333, 0.5038, 0.0125], ["C", 0.5063, 0.8376, 0.0155], ["C", 0.5018, 0.3346, 0.0111], ["C", 0.6657, 0.6655, 0.0148], ["C", 0.8358, 0.004, 0.0154], ["C", 0.6734, 0.1743, 0.0136], ["C", 0.8379, 0.5042, 0.0128], ["C", 0.9992, 0.8354, 0.016], ["C", 0.0031, 0.3396, 0.0137], ["Si", 0.1675, 0.6678, 0.0578], ["Si", 0.3338, 0.001, 0.0577], ["Si", 0.1675, 0.1676, 0.0566], ["Si", 0.333, 0.5003, 0.0567], ["Si", 0.5011, 0.8337, 0.0581], ["Si", 0.5005, 0.3335, 0.0558], ["Si", 0.6661, 0.6658, 0.0574], ["Si", 0.8337, 0.0007, 0.0579], ["Si", 0.6684, 0.1689, 0.057], ["Si", 0.8337, 0.5003, 0.0566], ["Si", 0.9994, 0.8334, 0.0582], ["Si", 0.0006, 0.3346, 0.057], ["C", 0.1667, 0.5, 0.0715], ["C", 0.3333, 0.8333, 0.0715], ["C", 0.1667, 1.0, 0.0715], ["C", 0.3333, 0.3333, 0.0715], ["C", 0.5, 0.6667, 0.0715], ["C", 0.5, 0.1667, 0.0715], ["C", 0.6667, 0.5, 0.0715], ["C", 0.8333, 0.8333, 0.0715], ["C", 0.6667, 1.0, 0.0715], ["C", 0.8333, 0.3333, 0.0715], ["C", 0.0, 0.6667, 0.0715], ["C", 0.0, 0.1667, 0.0715], ["Si", 0.1667, 0.5, 0.1146], ["Si", 0.3333, 0.8333, 0.1146], ["Si", 0.1667, 1.0, 0.1146], ["Si", 0.3333, 0.3333, 0.1146], ["Si", 0.5, 0.6667, 0.1146], ["Si", 0.5, 0.1667, 0.1146], ["Si", 0.6667, 0.5, 0.1146], ["Si", 0.8333, 0.8333, 0.1146], ["Si", 0.6667, 1.0, 0.1146], ["Si", 0.8333, 0.3333, 0.1146], ["Si", 0.0, 0.6667, 0.1146], ["Si", 0.0, 0.1667, 0.1146], ["C", 0.1667, 0.6667, 0.129], ["C", 0.3333, 0.0, 0.129], ["C", 0.1667, 0.1667, 0.129], ["C", 0.3333, 0.5, 0.129], ["C", 0.5, 0.8333, 0.129], ["C", 0.5, 0.3333, 0.129], ["C", 0.6667, 0.6667, 0.129], ["C", 0.8333, 0.0, 0.129], ["C", 0.6667, 0.1667, 0.129], ["C", 0.8333, 0.5, 0.129], ["C", 0.0, 0.8333, 0.129], ["C", 0.0, 0.3333, 0.129], ["Si", 0.1667, 0.6667, 0.172], ["Si", 0.3333, 0.0, 0.172], ["Si", 0.1667, 0.1667, 0.172], ["Si", 0.3333, 0.5, 0.172], ["Si", 0.5, 0.8333, 0.172], ["Si", 0.5, 0.3333, 0.172], ["Si", 0.6667, 0.6667, 0.172], ["Si", 0.8333, 0.0, 0.172], ["Si", 0.6667, 0.1667, 0.172], ["Si", 0.8333, 0.5, 0.172], ["Si", 0.0, 0.8333, 0.172], ["Si", 0.0, 0.3333, 0.172], ["C", 1.0, 0.5, 0.1862], ["C", 0.1667, 0.8333, 0.1862], ["C", 0.0, 0.0, 0.1862], ["C", 0.1667, 0.3333, 0.1862], ["C", 0.3333, 0.6667, 0.1862], ["C", 0.3333, 0.1667, 0.1862], ["C", 0.5, 0.5, 0.1862], ["C", 0.6667, 0.8333, 0.1862], ["C", 0.5, 1.0, 0.1862], ["C", 0.6667, 0.3333, 0.1862], ["C", 0.8333, 0.6667, 0.1862], ["C", 0.8333, 0.1667, 0.1862], ["Si", 1.0, 0.5, 0.2293], ["Si", 0.1667, 0.8333, 0.2293], ["Si", 0.0, 0.0, 0.2293], ["Si", 0.1667, 0.3333, 0.2293], ["Si", 0.3333, 0.6667, 0.2293], ["Si", 0.3333, 0.1667, 0.2293], ["Si", 0.5, 0.5, 0.2293], ["Si", 0.6667, 0.8333, 0.2293], ["Si", 0.5, 1.0, 0.2293], ["Si", 0.6667, 0.3333, 0.2293], ["Si", 0.8333, 0.6667, 0.2293], ["Si", 0.8333, 0.1667, 0.2293], ["C", 0.1667, 0.6667, 0.2436], ["C", 0.3333, 0.0, 0.2436], ["C", 0.1667, 0.1667, 0.2436], ["C", 0.3333, 0.5, 0.2436], ["C", 0.5, 0.8333, 0.2436], ["C", 0.5, 0.3333, 0.2436], ["C", 0.6667, 0.6667, 0.2436], ["C", 0.8333, 0.0, 0.2436], ["C", 0.6667, 0.1667, 0.2436], ["C", 0.8333, 0.5, 0.2436], ["C", 0.0, 0.8333, 0.2436], ["C", 0.0, 0.3333, 0.2436], ["H", 0.1667, 0.6667, 0.268], ["H", 0.3333, 0.0, 0.268], ["H", 0.1667, 0.1667, 0.268], ["H", 0.3333, 0.5, 0.268], ["H", 0.5, 0.8333, 0.268], ["H", 0.5, 0.3333, 0.268], ["H", 0.6667, 0.6667, 0.268], ["H", 0.8333, 0.0, 0.268], ["H", 0.6667, 0.1667, 0.268], ["H", 0.8333, 0.5, 0.268], ["H", 0.0, 0.8333, 0.268], ["H", 0.0, 0.3333, 0.268], ["O", 0.7879, 0.1978, 0.7625], ["O", 0.6691, 0.1449, 0.8982], ["Ho", 0.1815, 0.733, 0.7952], ["Si", 0.7321, 0.2273, 0.6841], ["O", 0.1127, 0.0764, 0.8335], ["Ho", 0.9307, 0.8861, 0.8097], ["O", 0.148, 0.3359, 0.9601], ["Si", 0.5797, 0.6155, 0.8023], ["O", 0.0403, 0.2694, 0.7724], ["O", 0.8015, 0.3585, 0.8535], ["O", 0.0584, 0.6138, 0.8404], ["Si", 0.5196, 0.4791, 0.8692], ["O", 0.4287, 0.8333, 0.7759], ["O", 0.8035, 0.1572, 0.6607], ["O", 0.8472, 0.9913, 0.784], ["O", 0.3594, 0.7101, 0.9631], ["O", 0.0346, 0.519, 0.6606], ["O", 0.3706, 0.1915, 0.6648], ["O", 0.3247, 0.9062, 0.9241], ["Si", 0.2605, 0.0662, 0.8296], ["O", 0.1476, 0.6802, 0.74], ["O", 0.0464, 0.5454, 0.9633], ["O", 0.3544, 0.1486, 0.8598], ["O", 0.3625, 0.6715, 0.6593], ["O", 0.4781, 0.5556, 0.7724], ["Ho", 0.0933, 0.1271, 0.7031], ["O", 0.97, 0.5996, 0.9082], ["Ho", 0.982, 0.429, 0.7491], ["Ho", 0.2282, 0.7768, 0.8717], ["Si", 0.8343, 0.8341, 0.9498], ["O", 0.2231, 0.6101, 0.9107], ["O", 0.8267, 0.8284, 0.9138], ["O", 0.7877, 0.6481, 0.6632], ["Ho", 0.998, 0.7069, 0.7065], ["O", 0.3751, 0.1371, 0.8019], ["O", 0.5492, 0.6595, 0.7007], ["O", 0.5145, 0.0007, 0.9658], ["Si", 0.888, 0.1209, 0.7613], ["Si", 0.1821, 0.9839, 0.7506], ["O", 0.0147, 0.1597, 0.9125], ["O", 0.5997, 0.3934, 0.8803], ["O", 0.1525, 0.8501, 0.9651], ["Si", 0.496, 0.8473, 0.811], ["O", 0.593, 0.6437, 0.8862], ["Ho", 0.3702, 0.9819, 0.6952], ["Ho", 0.4095, 0.5751, 0.9233], ["O", 0.3589, 0.4095, 0.8854], ["O", 0.4538, 0.4622, 0.6585], ["Si", 0.0638, 0.5461, 0.9263], ["O", 0.0846, 0.863, 0.7758], ["Ho", 0.373, 0.3069, 0.77], ["Si", 0.5997, 0.9739, 0.8912], ["Si", 0.7493, 0.8018, 0.8809], ["O", 0.8952, 0.3417, 0.7004], ["Si", 0.9381, 0.4499, 0.8325], ["Si", 0.0591, 0.4114, 0.6833], ["Ho", 0.173, 0.171, 0.8818], ["O", 0.8593, 0.169, 0.9627], ["Si", 0.5064, 0.7641, 0.6808], ["O", 0.6097, 0.1514, 0.7096], ["Ho", 0.3498, 0.6469, 0.742], ["O", 0.5017, 0.9952, 0.6579], ["O", 0.8472, 0.5313, 0.7446], ["O", 0.8394, 0.7942, 0.8534], ["O", 0.1712, 0.8287, 0.6638], ["O", 0.7413, 0.6311, 0.7921], ["O", 0.8341, 0.6914, 0.9635], ["O", 0.4886, 0.5122, 0.9608], ["O", 0.3499, 0.7479, 0.8303], ["O", 0.319, 0.1294, 0.9603], ["O", 0.9698, 0.3683, 0.921], ["Ho", 0.7583, 0.3812, 0.9116], ["O", 0.6505, 0.8435, 0.6596], ["O", 0.6864, 0.3191, 0.6604], ["O", 0.131, 0.9375, 0.715], ["O", 0.5338, 0.5108, 0.8325], ["O", 0.5278, 0.8471, 0.9188], ["O", 0.3315, 0.3061, 0.7131], ["O", 0.185, 0.5281, 0.7823], ["O", 0.1212, 0.3228, 0.6628], ["O", 0.8153, 0.7307, 0.7173], ["O", 0.6898, 0.3473, 0.9593], ["O", 0.9774, 0.977, 0.9639], ["O", 0.6091, 0.3493, 0.7759], ["Si", 0.2317, 0.9797, 0.9397], ["Si", 0.1376, 0.3744, 0.8005], ["O", 0.4491, 0.8261, 0.7077], ["O", 0.7089, 0.9292, 0.8755], ["O", 0.2651, 0.3466, 0.808], ["O", 0.8853, 0.4789, 0.7976], ["O", 0.1596, 0.998, 0.91], ["Si", 0.426, 0.8645, 0.9441], ["Ho", 0.571, 0.1772, 0.8521], ["Ho", 0.5606, 0.1107, 0.7684], ["O", 0.0255, 0.36, 0.8274], ["O", 0.0053, 0.0049, 0.6623], ["O", 0.5797, 0.0245, 0.815], ["O", 0.16, 0.4636, 0.7129], ["O", 0.4639, 0.9472, 0.8706], ["Si", 0.7633, 0.4989, 0.7764], ["O", 0.3529, 0.0319, 0.7457], ["O", 0.6921, 0.8355, 0.9643], ["O", 0.911, 0.099, 0.7261], ["Si", 0.6871, 0.6278, 0.6957], ["Si", 0.4435, 0.3518, 0.6855], ["Si", 0.9954, 0.247, 0.939], ["O", 0.6005, 0.7725, 0.812], ["O", 0.6037, 0.4501, 0.7011], ["O", 0.1658, 0.1235, 0.7553], ["O", 0.2002, 0.8931, 0.8322]]}, "structure_after_r2scan": {"lattice_angstrom": [[9.228, 5.328, 0.0], [-9.228, 5.328, 0.0], [0.0, 0.0, 43.928]], "sites_fractional": [["Si", 0.0043, 0.5028, 0.6233], ["Si", 0.1644, 0.8298, 0.6268], ["Si", 0.999, 0.9967, 0.6263], ["Si", 0.156, 0.3281, 0.6243], ["Si", 0.3368, 0.6664, 0.6225], ["Si", 0.3387, 0.1682, 0.6256], ["Si", 0.4885, 0.4904, 0.6226], ["Si", 0.6627, 0.8346, 0.6228], ["Si", 0.4972, 0.9965, 0.6221], ["Si", 0.6708, 0.3282, 0.6238], ["Si", 0.8211, 0.6612, 0.6259], ["Si", 0.8236, 0.1595, 0.6235], ["C", 0.1691, 0.6679, 0.6099], ["C", 0.3285, 0.9985, 0.6106], ["C", 0.1681, 0.1666, 0.6118], ["C", 0.3246, 0.4938, 0.6092], ["C", 0.4984, 0.832, 0.6075], ["C", 0.5033, 0.3313, 0.6099], ["C", 0.6581, 0.6625, 0.6104], ["C", 0.8334, 0.9982, 0.6101], ["C", 0.6633, 0.1629, 0.6079], ["C", 0.8341, 0.5009, 0.6111], ["C", 0.9945, 0.8272, 0.612], ["C", 0.993, 0.3299, 0.6098], ["Si", 0.1674, 0.6675, 0.5668], ["Si", 0.3317, 0.9998, 0.5672], ["Si", 0.1674, 0.1667, 0.5675], ["Si", 0.3311, 0.4985, 0.5663], ["Si", 0.4998, 0.8331, 0.5657], ["Si", 0.5006, 0.3323, 0.5667], ["Si", 0.6653, 0.666, 0.5669], ["Si", 0.8335, 0.9997, 0.5669], ["Si", 0.6661, 0.166, 0.5659], ["Si", 0.8338, 0.5006, 0.5671], ["Si", 0.9988, 0.8318, 0.5679], ["Si", 0.9986, 0.3326, 0.5666], ["C", 0.1667, 0.5, 0.5523], ["C", 0.3333, 0.8333, 0.5523], ["C", 0.1667, 1.0, 0.5523], ["C", 0.3333, 0.3333, 0.5523], ["C", 0.5, 0.6667, 0.5523], ["C", 0.5, 0.1667, 0.5523], ["C", 0.6667, 0.5, 0.5523], ["C", 0.8333, 0.8333, 0.5523], ["C", 0.6667, 1.0, 0.5523], ["C", 0.8333, 0.3333, 0.5523], ["C", 0.0, 0.6667, 0.5523], ["C", 0.0, 0.1667, 0.5523], ["Si", 0.1667, 0.5, 0.5092], ["Si", 0.3333, 0.8333, 0.5092], ["Si", 0.1667, 1.0, 0.5092], ["Si", 0.3333, 0.3333, 0.5092], ["Si", 0.5, 0.6667, 0.5092], ["Si", 0.5, 0.1667, 0.5092], ["Si", 0.6667, 0.5, 0.5092], ["Si", 0.8333, 0.8333, 0.5092], ["Si", 0.6667, 1.0, 0.5092], ["Si", 0.8333, 0.3333, 0.5092], ["Si", 0.0, 0.6667, 0.5092], ["Si", 0.0, 0.1667, 0.5092], ["C", 0.1667, 0.6667, 0.4949], ["C", 0.3333, 0.0, 0.4949], ["C", 0.1667, 0.1667, 0.4949], ["C", 0.3333, 0.5, 0.4949], ["C", 0.5, 0.8333, 0.4949], ["C", 0.5, 0.3333, 0.4949], ["C", 0.6667, 0.6667, 0.4949], ["C", 0.8333, 0.0, 0.4949], ["C", 0.6667, 0.1667, 0.4949], ["C", 0.8333, 0.5, 0.4949], ["C", 0.0, 0.8333, 0.4949], ["C", 0.0, 0.3333, 0.4949], ["Si", 0.1667, 0.6667, 0.4519], ["Si", 0.3333, 0.0, 0.4519], ["Si", 0.1667, 0.1667, 0.4519], ["Si", 0.3333, 0.5, 0.4519], ["Si", 0.5, 0.8333, 0.4519], ["Si", 0.5, 0.3333, 0.4519], ["Si", 0.6667, 0.6667, 0.4519], ["Si", 0.8333, 0.0, 0.4519], ["Si", 0.6667, 0.1667, 0.4519], ["Si", 0.8333, 0.5, 0.4519], ["Si", 0.0, 0.8333, 0.4519], ["Si", 0.0, 0.3333, 0.4519], ["C", 1.0, 0.5, 0.4377], ["C", 0.1667, 0.8333, 0.4377], ["C", 0.0, 0.0, 0.4377], ["C", 0.1667, 0.3333, 0.4377], ["C", 0.3333, 0.6667, 0.4377], ["C", 0.3333, 0.1667, 0.4377], ["C", 0.5, 0.5, 0.4377], ["C", 0.6667, 0.8333, 0.4377], ["C", 0.5, 1.0, 0.4377], ["C", 0.6667, 0.3333, 0.4377], ["C", 0.8333, 0.6667, 0.4377], ["C", 0.8333, 0.1667, 0.4377], ["Si", 1.0, 0.5, 0.3946], ["Si", 0.1667, 0.8333, 0.3946], ["Si", 0.0, 0.0, 0.3946], ["Si", 0.1667, 0.3333, 0.3946], ["Si", 0.3333, 0.6667, 0.3946], ["Si", 0.3333, 0.1667, 0.3946], ["Si", 0.5, 0.5, 0.3946], ["Si", 0.6667, 0.8333, 0.3946], ["Si", 0.5, 1.0, 0.3946], ["Si", 0.6667, 0.3333, 0.3946], ["Si", 0.8333, 0.6667, 0.3946], ["Si", 0.8333, 0.1667, 0.3946], ["C", 0.1667, 0.6667, 0.3802], ["C", 0.3333, 0.0, 0.3802], ["C", 0.1667, 0.1667, 0.3802], ["C", 0.3333, 0.5, 0.3802], ["C", 0.5, 0.8333, 0.3802], ["C", 0.5, 0.3333, 0.3802], ["C", 0.6667, 0.6667, 0.3802], ["C", 0.8333, 0.0, 0.3802], ["C", 0.6667, 0.1667, 0.3802], ["C", 0.8333, 0.5, 0.3802], ["C", 0.0, 0.8333, 0.3802], ["C", 0.0, 0.3333, 0.3802], ["H", 0.1667, 0.6667, 0.3559], ["H", 0.3333, 0.0, 0.3559], ["H", 0.1667, 0.1667, 0.3559], ["H", 0.3333, 0.5, 0.3559], ["H", 0.5, 0.8333, 0.3559], ["H", 0.5, 0.3333, 0.3559], ["H", 0.6667, 0.6667, 0.3559], ["H", 0.8333, 0.0, 0.3559], ["H", 0.6667, 0.1667, 0.3559], ["H", 0.8333, 0.5, 0.3559], ["H", 0.0, 0.8333, 0.3559], ["H", 0.0, 0.3333, 0.3559], ["Si", 0.0083, 0.5089, 0.9994], ["Si", 0.1651, 0.8371, 0.0018], ["Si", 0.998, 0.9975, 0.0009], ["Si", 0.165, 0.3351, 0.9982], ["Si", 0.338, 0.6744, 0.0011], ["Si", 0.3348, 0.1621, 0.9975], ["Si", 0.4991, 0.5012, 0.9973], ["Si", 0.6714, 0.8336, 0.0015], ["Si", 0.5062, 0.0031, 0.0025], ["Si", 0.6729, 0.3368, 0.9956], ["Si", 0.8336, 0.668, 0.0007], ["Si", 0.8382, 0.1679, 0.9998], ["C", 0.1713, 0.6727, 0.0148], ["C", 0.3365, 0.0013, 0.0148], ["C", 0.1686, 0.1678, 0.0119], ["C", 0.3322, 0.5018, 0.0126], ["C", 0.5054, 0.8354, 0.0153], ["C", 0.5014, 0.3331, 0.0109], ["C", 0.6651, 0.6639, 0.0147], ["C", 0.8352, 0.002, 0.0153], ["C", 0.6723, 0.1714, 0.0133], ["C", 0.8371, 0.5023, 0.0127], ["C", 0.9991, 0.8338, 0.0159], ["C", 0.0023, 0.3375, 0.0136], ["Si", 0.1673, 0.6676, 0.0576], ["Si", 0.3338, 0.0006, 0.0575], ["Si", 0.1672, 0.167, 0.0564], ["Si", 0.3327, 0.4999, 0.0566], ["Si", 0.5011, 0.8333, 0.0579], ["Si", 0.5004, 0.3331, 0.0556], ["Si", 0.6659, 0.6654, 0.0573], ["Si", 0.8335, 0.0003, 0.0577], ["Si", 0.6682, 0.1683, 0.0568], ["Si", 0.8336, 0.5, 0.0564], ["Si", 0.9994, 0.8331, 0.058], ["Si", 0.0003, 0.3342, 0.0569], ["C", 0.1667, 0.5, 0.0715], ["C", 0.3333, 0.8333, 0.0715], ["C", 0.1667, 1.0, 0.0715], ["C", 0.3333, 0.3333, 0.0715], ["C", 0.5, 0.6667, 0.0715], ["C", 0.5, 0.1667, 0.0715], ["C", 0.6667, 0.5, 0.0715], ["C", 0.8333, 0.8333, 0.0715], ["C", 0.6667, 1.0, 0.0715], ["C", 0.8333, 0.3333, 0.0715], ["C", 0.0, 0.6667, 0.0715], ["C", 0.0, 0.1667, 0.0715], ["Si", 0.1667, 0.5, 0.1146], ["Si", 0.3333, 0.8333, 0.1146], ["Si", 0.1667, 1.0, 0.1146], ["Si", 0.3333, 0.3333, 0.1146], ["Si", 0.5, 0.6667, 0.1146], ["Si", 0.5, 0.1667, 0.1146], ["Si", 0.6667, 0.5, 0.1146], ["Si", 0.8333, 0.8333, 0.1146], ["Si", 0.6667, 1.0, 0.1146], ["Si", 0.8333, 0.3333, 0.1146], ["Si", 0.0, 0.6667, 0.1146], ["Si", 0.0, 0.1667, 0.1146], ["C", 0.1667, 0.6667, 0.129], ["C", 0.3333, 0.0, 0.129], ["C", 0.1667, 0.1667, 0.129], ["C", 0.3333, 0.5, 0.129], ["C", 0.5, 0.8333, 0.129], ["C", 0.5, 0.3333, 0.129], ["C", 0.6667, 0.6667, 0.129], ["C", 0.8333, 0.0, 0.129], ["C", 0.6667, 0.1667, 0.129], ["C", 0.8333, 0.5, 0.129], ["C", 0.0, 0.8333, 0.129], ["C", 0.0, 0.3333, 0.129], ["Si", 0.1667, 0.6667, 0.172], ["Si", 0.3333, 0.0, 0.172], ["Si", 0.1667, 0.1667, 0.172], ["Si", 0.3333, 0.5, 0.172], ["Si", 0.5, 0.8333, 0.172], ["Si", 0.5, 0.3333, 0.172], ["Si", 0.6667, 0.6667, 0.172], ["Si", 0.8333, 0.0, 0.172], ["Si", 0.6667, 0.1667, 0.172], ["Si", 0.8333, 0.5, 0.172], ["Si", 0.0, 0.8333, 0.172], ["Si", 0.0, 0.3333, 0.172], ["C", 1.0, 0.5, 0.1862], ["C", 0.1667, 0.8333, 0.1862], ["C", 0.0, 0.0, 0.1862], ["C", 0.1667, 0.3333, 0.1862], ["C", 0.3333, 0.6667, 0.1862], ["C", 0.3333, 0.1667, 0.1862], ["C", 0.5, 0.5, 0.1862], ["C", 0.6667, 0.8333, 0.1862], ["C", 0.5, 1.0, 0.1862], ["C", 0.6667, 0.3333, 0.1862], ["C", 0.8333, 0.6667, 0.1862], ["C", 0.8333, 0.1667, 0.1862], ["Si", 1.0, 0.5, 0.2293], ["Si", 0.1667, 0.8333, 0.2293], ["Si", 0.0, 0.0, 0.2293], ["Si", 0.1667, 0.3333, 0.2293], ["Si", 0.3333, 0.6667, 0.2293], ["Si", 0.3333, 0.1667, 0.2293], ["Si", 0.5, 0.5, 0.2293], ["Si", 0.6667, 0.8333, 0.2293], ["Si", 0.5, 1.0, 0.2293], ["Si", 0.6667, 0.3333, 0.2293], ["Si", 0.8333, 0.6667, 0.2293], ["Si", 0.8333, 0.1667, 0.2293], ["C", 0.1667, 0.6667, 0.2436], ["C", 0.3333, 0.0, 0.2436], ["C", 0.1667, 0.1667, 0.2436], ["C", 0.3333, 0.5, 0.2436], ["C", 0.5, 0.8333, 0.2436], ["C", 0.5, 0.3333, 0.2436], ["C", 0.6667, 0.6667, 0.2436], ["C", 0.8333, 0.0, 0.2436], ["C", 0.6667, 0.1667, 0.2436], ["C", 0.8333, 0.5, 0.2436], ["C", 0.0, 0.8333, 0.2436], ["C", 0.0, 0.3333, 0.2436], ["H", 0.1667, 0.6667, 0.268], ["H", 0.3333, 0.0, 0.268], ["H", 0.1667, 0.1667, 0.268], ["H", 0.3333, 0.5, 0.268], ["H", 0.5, 0.8333, 0.268], ["H", 0.5, 0.3333, 0.268], ["H", 0.6667, 0.6667, 0.268], ["H", 0.8333, 0.0, 0.268], ["H", 0.6667, 0.1667, 0.268], ["H", 0.8333, 0.5, 0.268], ["H", 0.0, 0.8333, 0.268], ["H", 0.0, 0.3333, 0.268], ["O", 0.7865, 0.1874, 0.7624], ["O", 0.6678, 0.1356, 0.8977], ["Ho", 0.1803, 0.719, 0.7958], ["Si", 0.7294, 0.2209, 0.6841], ["O", 0.1075, 0.0557, 0.8337], ["Ho", 0.9248, 0.8723, 0.8093], ["O", 0.1478, 0.3334, 0.96], ["Si", 0.5758, 0.6018, 0.8021], ["O", 0.0411, 0.2602, 0.7705], ["O", 0.7966, 0.3466, 0.8523], ["O", 0.0623, 0.5974, 0.8404], ["Si", 0.5163, 0.4685, 0.8695], ["O", 0.4219, 0.8175, 0.7761], ["O", 0.8024, 0.1529, 0.6607], ["O", 0.848, 0.9827, 0.7839], ["O", 0.3571, 0.7048, 0.9629], ["O", 0.0322, 0.5137, 0.6612], ["O", 0.3688, 0.1868, 0.6649], ["O", 0.3238, 0.9014, 0.9236], ["Si", 0.258, 0.0508, 0.8298], ["O", 0.144, 0.669, 0.7409], ["O", 0.0444, 0.5405, 0.9631], ["O", 0.3529, 0.1389, 0.8595], ["O", 0.3632, 0.6683, 0.6595], ["O", 0.4716, 0.5394, 0.7725], ["Ho", 0.0928, 0.1149, 0.7037], ["O", 0.9593, 0.5859, 0.9081], ["Ho", 0.9811, 0.4206, 0.749], ["Ho", 0.2337, 0.762, 0.8706], ["Si", 0.8329, 0.8304, 0.9496], ["O", 0.2178, 0.6017, 0.9108], ["O", 0.8256, 0.8233, 0.9135], ["O", 0.7865, 0.6424, 0.6634], ["Ho", 0.9971, 0.6955, 0.706], ["O", 0.3722, 0.123, 0.8018], ["O", 0.5512, 0.6558, 0.7011], ["O", 0.5128, 0.9942, 0.9653], ["Si", 0.8867, 0.1107, 0.7607], ["Si", 0.18, 0.9689, 0.7512], ["O", 0.0175, 0.1572, 0.9122], ["O", 0.5963, 0.3823, 0.8802], ["O", 0.1539, 0.8482, 0.9649], ["Si", 0.4953, 0.8351, 0.8106], ["O", 0.5893, 0.6329, 0.8866], ["Ho", 0.3681, 0.9728, 0.6952], ["Ho", 0.4037, 0.5651, 0.9234], ["O", 0.3556, 0.3992, 0.8857], ["O", 0.4491, 0.4567, 0.6589], ["Si", 0.0574, 0.5378, 0.9261], ["O", 0.084, 0.8506, 0.7771], ["Ho", 0.3697, 0.2919, 0.7706], ["Si", 0.5982, 0.9647, 0.8907], ["Si", 0.7458, 0.7903, 0.8807], ["O", 0.8932, 0.3335, 0.7007], ["Si", 0.9359, 0.4362, 0.8318], ["Si", 0.0564, 0.404, 0.6834], ["Ho", 0.1713, 0.1619, 0.8811], ["O", 0.8603, 0.1646, 0.9627], ["Si", 0.5062, 0.7591, 0.6811], ["O", 0.6066, 0.1437, 0.7097], ["Ho", 0.3447, 0.6357, 0.742], ["O", 0.5008, 0.9921, 0.6583], ["O", 0.8427, 0.5171, 0.7441], ["O", 0.8333, 0.78, 0.853], ["O", 0.1704, 0.8243, 0.664], ["O", 0.7371, 0.6169, 0.7919], ["O", 0.8328, 0.6885, 0.9635], ["O", 0.4864, 0.5091, 0.9607], ["O", 0.3523, 0.7335, 0.8308], ["O", 0.3219, 0.127, 0.9602], ["O", 0.9657, 0.3603, 0.9209], ["Ho", 0.753, 0.3696, 0.9115], ["O", 0.6497, 0.8405, 0.66], ["O", 0.6873, 0.3164, 0.6608], ["O", 0.1266, 0.923, 0.7157], ["O", 0.5287, 0.4995, 0.8327], ["O", 0.5233, 0.8373, 0.9182], ["O", 0.3273, 0.298, 0.7134], ["O", 0.1831, 0.5158, 0.7821], ["O", 0.1206, 0.3185, 0.6628], ["O", 0.8166, 0.7198, 0.7177], ["O", 0.6893, 0.3423, 0.9591], ["O", 0.9757, 0.9734, 0.9636], ["O", 0.6076, 0.3351, 0.7768], ["Si", 0.2338, 0.9774, 0.9396], ["Si", 0.134, 0.3601, 0.7996], ["O", 0.445, 0.8177, 0.7082], ["O", 0.7047, 0.9171, 0.8749], ["O", 0.2584, 0.3281, 0.8079], ["O", 0.8883, 0.4723, 0.797], ["O", 0.1606, 0.998, 0.9104], ["Si", 0.4238, 0.858, 0.9436], ["Ho", 0.5683, 0.1665, 0.8514], ["Ho", 0.5589, 0.1, 0.7684], ["O", 0.0175, 0.3413, 0.8258], ["O", 0.0067, 0.0014, 0.6625], ["O", 0.5772, 0.0123, 0.8142], ["O", 0.157, 0.4576, 0.713], ["O", 0.4638, 0.9393, 0.8699], ["Si", 0.7614, 0.4861, 0.7762], ["O", 0.3507, 0.0175, 0.7457], ["O", 0.6913, 0.8329, 0.9641], ["O", 0.9089, 0.0861, 0.7256], ["Si", 0.6872, 0.621, 0.6959], ["Si", 0.4392, 0.346, 0.6857], ["Si", 0.9958, 0.2419, 0.9389], ["O", 0.601, 0.7614, 0.811], ["O", 0.5997, 0.4433, 0.7012], ["O", 0.1648, 0.1096, 0.7556], ["O", 0.2049, 0.8796, 0.8328]]}, "definitions": "The barrier for holes is the channel's valence edge less the insulator's, and that for electrons is the insulator's conduction edge less the channel's. By our own rule, the glass's valence edge passes over one filled level for every 20 anions, which in oxides usually puts it 0.2 to 0.7 eV under the highest, and with nitrogen can put it further. Its conduction edge passes over up to as many empty levels that are spread over fewer than ten atoms.", "run_times": ["r²SCAN and HSE06 on the channel's crystal in our DFT code (8 atoms): 8 s on 16 vCPUs (Intel Xeon).", "melt, quench and vibrations of the glass with PET-MAD, 6 runs (112 atoms): 2,403 to 2,603 s each on 4 vCPUs (AMD EPYC).", "r²SCAN relaxation of the glass in our DFT code, 6 runs (112 atoms): 119 to 552 s each on 16 vCPUs (AMD EPYC, Intel Xeon).", "levels of the glass in our DFT code, once with HSE06 and twice with dielectric-dependent PBE0, 6 runs (112 atoms): 223 to 451 s each on 16 vCPUs (AMD EPYC, Intel Xeon).", "melt and quench of the insulator on the channel with PET-MAD, 10 runs (278 atoms): 1,169 to 2,249 s each on 16 vCPUs (AMD EPYC).", "r²SCAN relaxation of the stack in our DFT code, 10 runs (374 atoms): 228 to 746 s each on 16 vCPUs (Intel Xeon)."]}